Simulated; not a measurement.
{"material": "amorphous SiO₂/largely crystalline HfO₂ with an oxide layer of 50% Be and 50% Ge", "family": "dipole layers between amorphous silica and largely crystalline hafnia", "design": {"dopant": "Be", "codopant": "Ge", "share": 50}, "added_cations_1e14_per_cm2": {"Be": 3.63, "Ge": 3.63}, "method": "Learned potentials made this structure. NEP89 quenched the two films, and PET-MAD relaxed them, and then, with every mass set to 25 u, melted the middle of the stack at 5000 K, held it at 3200 K for 4.5 ps, cooled it to 1400 K in 9 ps and then to 100 K, and relaxed it. r²SCAN at 500 eV (PAW, Γ point, dipole correction) then relaxed it for up to 12 steps, towards 0.12 eV/Å. Atoms tagged 0 stayed where the potentials put them, and those tagged 2 moved as one body. The undoped stacks' and crystalline oxides' values were calculated beforehand in the DFT code, with the same PAW files. A threshold shift is the vacuum step of a blank, which is the same stack with a layer of HfO₂, less this stack's.", "check_against_measurements": "This method missed its check: for six elements, differences between mean shifts were 0.32 V off, where 0.25 was allowed and predicting no change gives 0.44. That supports a large change's direction, and not its size. The other quantities are unchecked. No measured shift was compared for Be. No measured shift was compared for Ge.", "limits": "There is no silicon channel, gate metal or fixed charge, and the layer was put at the interface by hand. The potentials have no explicit long-range electrostatics. PET-MAD's energies favour large dipoles more than r²SCAN's do, so it probably exaggerates differences between layers. The slab's free faces can set its gap. The melt's height is fixed by an assumed volume for each oxide, which the added thickness mostly repeats.", "note": "This is one small glass. Its step scatters from glass to glass by 0.6 to 1.2 V, depending on the layer, so only the mean of many is a prediction. A state's shares are as the DFT code divides it among the atoms, and another division would give other shares.", "zero_of_the_shifts": "The blank only adds HfO₂ to HfO₂, which should shift nothing, yet its vacuum step lies 0.26 ± 0.05 V from that of the stack with no layer, for an unknown cause. So the zero of these shifts is unsure by about that much, and those from the blank were mostly more negative than the measured ones.", "threshold_shift_of_all_cells_V": {"mean": 0.158, "standard_error": 0.072, "cells": 126, "mean_from_the_stack_with_no_layer": 0.423}, "r2SCAN": {"vacuum_step_hafnia_less_silica_eV": -2.201, "slab_gap_eV": 3.465, "highest_filled_state_shares": {"O": 0.93, "Si": 0.0, "Hf": 0.04, "Ge": 0.0, "Be": 0.02}, "lowest_empty_state_shares": {"O": 0.41, "Si": 0.0, "Hf": 0.52, "Ge": 0.07, "Be": 0.0}, "threshold_shift_V": 1.174, "largest_force_left_eV_per_angstrom": 0.12, "dopants": {"Be": {"effective_coordination_number": 3.3, "oxygen_bond_angstrom": 1.61, "share_of_its_oxygens_on_Si": 0.6, "share_of_its_oxygens_on_Hf": 0.6}, "Ge": {"effective_coordination_number": 4.5, "oxygen_bond_angstrom": 1.808, "share_of_its_oxygens_on_Si": 0.06, "share_of_its_oxygens_on_Hf": 0.88}}, "Si_O_Si_bridges": 41, "oxygens_on_one_Si": 14, "O_O_bonds": 0}, "structure_from_the_learned_potentials": {"cell_angstrom": [10.5, 10.5, 28.0], "elements": "O Si O Si O O O O O O Si O Si O O O O Si O Si O O O Si O O Si O O O O Si Si Si O O Si O Si O O O O O O O Si Si Si O Si O Si Si O Si O O O O Si O Si Si O O O O O O Si O O Hf O O O O O O O Hf O O Hf O O Hf Hf Hf Hf O O O O O Hf O O O O O Hf O Hf Hf Hf O Hf O Hf Hf O O O Hf O Hf Hf O O O O Hf O O O O O O Hf O O Hf O O Hf O O Hf Hf O O O O O Ge O O O Be Be O O O Ge Be Ge Ge O O O Be O", "tags": "10001100010110110101101110011001111100011100111000100111100001000000010011211212221112221112221121211221212112211211211221221222211222112112221111111111111111111111", "positions_angstrom": [[1.412, 2.84, 10.354], [8.499, 0.38, 6.301], [6.005, 5.307, 7.894], [9.253, 5.872, 6.836], [9.757, 1.796, 13.662], [6.888, 3.596, 9.861], [2.183, 1.842, 8.082], [8.112, 10.235, 7.745], [0.698, 2.908, 6.162], [6.38, 9.126, 9.401], [9.8, 2.844, 7.009], [9.875, 5.806, 10.624], [0.956, 1.723, 9.224], [5.594, 0.103, 7.275], [3.013, 4.145, 11.678], [5.876, 1.502, 11.59], [1.512, 9.627, 7.751], [7.286, 8.916, 10.747], [10.091, 1.973, 8.345], [9.306, 7.051, 9.748], [4.446, 4.014, 9.744], [7.318, 10.379, 5.289], [6.912, 1.18, 9.338], [4.492, 4.746, 11.232], [8.604, 9.912, 10.842], [7.854, 5.862, 6.004], [1.434, 7.113, 5.987], [0.586, 0.386, 10.06], [2.788, 8.187, 9.731], [1.994, 0.681, 5.722], [9.397, 4.352, 7.375], [10.235, 9.679, 10.759], [8.246, 1.859, 13.159], [0.619, 2.047, 14.408], [8.339, 2.215, 11.546], [2.23, 6.831, 12.138], [5.011, 2.874, 6.086], [5.503, 6.865, 5.786], [4.252, 7.87, 5.794], [7.909, 7.433, 10.543], [0.391, 9.453, 12.222], [10.338, 6.724, 13.192], [9.069, 6.907, 8.1], [4.816, 9.271, 5.078], [10.347, 8.303, 9.885], [4.368, 6.33, 10.895], [7.025, 2.139, 10.606], [2.5, 8.381, 8.142], [2.096, 2.129, 6.478], [8.59, 2.023, 6.279], [2.813, 6.786, 10.585], [5.71, 4.23, 5.505], [5.738, 3.947, 8.77], [10.003, 5.456, 12.241], [0.787, 4.425, 12.466], [6.08, 0.265, 12.669], [8.609, 4.871, 12.754], [1.685, 7.072, 7.607], [0.053, 6.23, 5.868], [9.991, 10.393, 5.995], [1.025, 9.971, 6.221], [5.637, 4.494, 12.29], [6.66, 10.376, 8.457], [6.28, 5.552, 6.293], [3.852, 8.416, 7.261], [5.303, 1.534, 5.204], [3.381, 3.003, 6.052], [5.571, 2.79, 7.631], [1.128, 8.597, 5.392], [4.939, 8.356, 15.789], [5.718, 0.02, 5.652], [2.946, 6.941, 5.301], [4.566, 7.976, 18.666], [4.504, 9.679, 17.551], [6.334, 9.319, 21.102], [2.757, 5.501, 17.02], [0.877, 0.245, 18.896], [6.332, 4.072, 21.103], [7.916, 8.015, 18.966], [8.085, 3.746, 22.914], [8.084, 8.997, 22.915], [4.582, 5.186, 21.397], [8.552, 4.27, 16.145], [0.103, 3.141, 17.913], [9.759, 1.531, 18.73], [9.833, 9.32, 21.098], [1.091, 1.304, 22.862], [8.083, 10.435, 21.389], [6.979, 4.204, 17.373], [0.934, 9.86, 17.002], [6.932, 4.754, 13.752], [9.836, 1.346, 20.908], [4.585, 1.304, 22.861], [2.83, 4.073, 21.104], [6.847, 6.73, 14.315], [8.105, 0.109, 19.202], [4.584, 10.434, 21.39], [6.484, 6.314, 17.089], [1.081, 3.744, 22.922], [6.181, 0.124, 17.24], [1.839, 2.018, 13.28], [6.333, 6.596, 20.912], [2.833, 7.85, 22.493], [4.633, 0.193, 19.27], [2.832, 2.597, 22.489], [3.814, 4.191, 15.704], [9.834, 2.6, 22.49], [4.68, 5.485, 19.275], [3.133, 0.746, 14.56], [1.079, 8.997, 22.916], [1.083, 5.184, 21.396], [9.742, 6.632, 18.786], [2.645, 7.037, 14.883], [2.836, 1.35, 20.901], [7.963, 2.604, 18.375], [2.968, 6.483, 18.814], [4.579, 3.744, 22.917], [6.236, 6.937, 18.961], [1.199, 8.136, 13.44], [9.836, 4.069, 21.103], [8.076, 1.307, 22.859], [9.477, 0.237, 17.102], [1.089, 6.556, 22.865], [1.082, 10.436, 21.388], [2.099, 7.97, 17.645], [2.838, 6.6, 20.909], [2.832, 9.324, 21.107], [9.833, 6.596, 20.912], [8.085, 6.556, 22.867], [0.085, 5.899, 16.808], [6.269, 1.43, 18.741], [6.331, 1.346, 20.903], [4.584, 8.994, 22.915], [6.334, 7.848, 22.494], [5.813, 4.38, 15.588], [2.957, 10.267, 16.501], [9.834, 7.852, 22.491], [3.072, 4.707, 14.073], [2.906, 9.27, 13.95], [6.331, 2.599, 22.487], [8.085, 5.186, 21.394], [4.583, 6.553, 22.871], [5.474, 3.042, 17.95], [8.024, 5.41, 19.06], [0.633, 8.341, 15.524], [7.355, 2.853, 14.015], [6.552, 7.563, 15.752], [1.032, 0.781, 15.344], [7.792, 8.651, 16.323], [7.548, 0.41, 13.35], [2.263, 5.145, 12.825], [1.629, 3.092, 12.032], [1.052, 5.818, 19.299], [4.878, 0.455, 13.7], [2.094, 5.604, 9.773], [10.232, 4.115, 16.525], [2.239, 4.191, 10.198], [8.462, 9.359, 17.82], [1.577, 6.9, 16.264], [3.566, 2.289, 15.69], [0.664, 3.471, 15.212], [10.075, 8.444, 18.004], [3.647, 8.235, 14.824], [6.237, 9.29, 11.938]]}, "structure_after_r2SCAN": {"cell_angstrom": [10.5, 10.5, 28.0], "elements": "O Si O Si O O O O O O Si O Si O O O O Si O Si O O O Si O O Si O O O O Si Si Si O O Si O Si O O O O O O O Si Si Si O Si O Si Si O Si O O O O Si O Si Si O O O O O O Si O O Hf O O O O O O O Hf O O Hf O O Hf Hf Hf Hf O O O O O Hf O O O O O Hf O Hf Hf Hf O Hf O Hf Hf O O O Hf O Hf Hf O O O O Hf O O O O O O Hf O O Hf O O Hf O O Hf Hf O O O O O Ge O O O Be Be O O O Ge Be Ge Ge O O O Be O", "tags": "10001100010110110101101110011001111100011100111000100111100001000000010011211212221112221112221121211221212112211211211221221222211222112112221111111111111111111111", "positions_angstrom": [[1.412, 2.895, 10.309], [8.499, 0.38, 6.301], [6.005, 5.307, 7.894], [9.253, 5.872, 6.836], [9.673, 1.941, 13.654], [6.882, 3.606, 9.854], [2.183, 1.842, 8.082], [8.112, 10.235, 7.745], [0.698, 2.908, 6.162], [6.336, 9.133, 9.397], [9.8, 2.844, 7.009], [9.864, 5.854, 10.575], [0.958, 1.751, 9.208], [5.594, 0.103, 7.275], [2.993, 4.204, 11.652], [5.833, 1.522, 11.572], [1.512, 9.627, 7.751], [7.239, 8.942, 10.743], [10.091, 1.973, 8.345], [9.282, 7.101, 9.726], [4.428, 4.032, 9.724], [7.318, 10.379, 5.289], [6.896, 1.187, 9.33], [4.478, 4.779, 11.205], [8.53, 9.973, 10.778], [7.854, 5.862, 6.004], [1.434, 7.113, 5.987], [0.578, 0.425, 10.042], [2.786, 8.226, 9.728], [1.994, 0.681, 5.722], [9.397, 4.352, 7.375], [10.156, 9.757, 10.699], [8.163, 1.935, 13.16], [0.538, 2.277, 14.338], [8.29, 2.24, 11.544], [2.176, 6.887, 12.076], [5.011, 2.874, 6.086], [5.503, 6.865, 5.786], [4.252, 7.87, 5.794], [7.894, 7.473, 10.542], [0.251, 9.586, 12.186], [10.278, 6.79, 13.143], [9.069, 6.907, 8.1], [4.816, 9.271, 5.078], [10.309, 8.363, 9.866], [4.354, 6.364, 10.886], [6.994, 2.148, 10.59], [2.5, 8.381, 8.142], [2.096, 2.129, 6.478], [8.59, 2.023, 6.279], [2.805, 6.816, 10.549], [5.71, 4.23, 5.505], [5.738, 3.947, 8.77], [9.971, 5.517, 12.185], [0.762, 4.514, 12.397], [6.044, 0.306, 12.669], [8.599, 4.881, 12.688], [1.685, 7.072, 7.607], [0.053, 6.23, 5.868], [9.991, 10.393, 5.995], [1.025, 9.971, 6.221], [5.63, 4.49, 12.233], [6.66, 10.376, 8.457], [6.28, 5.552, 6.293], [3.852, 8.416, 7.261], [5.303, 1.534, 5.204], [3.381, 3.003, 6.052], [5.571, 2.79, 7.631], [1.128, 8.597, 5.392], [4.882, 8.629, 15.54], [5.718, 0.02, 5.652], [2.946, 6.941, 5.301], [4.346, 8.283, 18.386], [4.463, 9.935, 17.302], [6.134, 9.752, 20.879], [2.561, 5.719, 16.878], [0.7, 0.578, 18.698], [6.131, 4.505, 20.88], [7.53, 8.497, 18.618], [7.884, 4.179, 22.691], [7.883, 9.43, 22.692], [4.381, 5.619, 21.174], [8.381, 4.605, 15.89], [-0.097, 3.486, 17.725], [9.589, 1.846, 18.516], [9.632, 9.753, 20.876], [0.89, 1.737, 22.639], [7.882, 10.868, 21.166], [6.818, 4.508, 17.156], [0.729, 10.113, 16.844], [6.915, 4.835, 13.674], [9.635, 1.778, 20.685], [4.384, 1.737, 22.638], [2.63, 4.506, 20.881], [6.733, 6.845, 14.056], [7.96, 0.547, 19.061], [4.384, 10.867, 21.167], [6.318, 6.602, 16.829], [0.88, 4.177, 22.699], [6.346, 0.228, 17.15], [1.75, 2.167, 13.203], [6.133, 7.029, 20.689], [2.632, 8.283, 22.27], [4.505, 0.55, 18.964], [2.632, 3.03, 22.266], [3.698, 4.333, 15.662], [9.633, 3.032, 22.267], [4.484, 5.812, 19.067], [3.04, 0.898, 14.404], [0.878, 9.43, 22.693], [0.882, 5.617, 21.173], [9.543, 7.037, 18.55], [2.555, 7.274, 14.792], [2.635, 1.783, 20.678], [7.802, 2.97, 18.156], [2.747, 6.768, 18.602], [4.378, 4.177, 22.694], [6.037, 7.225, 18.699], [1.104, 8.256, 13.31], [9.636, 4.502, 20.88], [7.875, 1.74, 22.636], [9.266, 0.587, 16.873], [0.889, 6.989, 22.642], [0.881, 10.869, 21.165], [1.803, 8.216, 17.512], [2.637, 7.033, 20.686], [2.631, 9.757, 20.884], [9.632, 7.029, 20.689], [7.884, 6.989, 22.644], [-0.11, 6.197, 16.605], [6.166, 1.758, 18.569], [6.131, 1.779, 20.68], [4.384, 9.426, 22.692], [6.133, 8.281, 22.271], [5.678, 4.575, 15.429], [2.855, 10.367, 16.31], [9.633, 8.285, 22.268], [2.986, 4.888, 14.043], [2.784, 9.459, 13.729], [6.13, 3.032, 22.264], [7.884, 5.619, 21.171], [4.383, 6.986, 22.648], [5.305, 3.324, 17.742], [7.824, 5.826, 18.858], [0.492, 8.594, 15.333], [7.248, 2.913, 14.011], [6.474, 7.788, 15.433], [0.958, 1.057, 15.32], [7.766, 8.834, 15.923], [7.509, 0.467, 13.354], [2.214, 5.26, 12.759], [1.587, 3.201, 11.948], [0.818, 6.161, 19.1], [4.857, 0.528, 13.717], [2.116, 5.637, 9.712], [10.057, 4.426, 16.316], [2.273, 4.223, 10.129], [8.061, 9.798, 17.432], [1.399, 7.158, 16.092], [3.491, 2.423, 15.565], [0.556, 3.734, 15.078], [9.776, 8.824, 17.8], [3.544, 8.47, 14.648], [6.207, 9.329, 11.949]]}, "run_times": ["melt and quench of 2 cells with the learned potential PET-MAD, 64 runs (164 atoms): 3,076 to 6,267 s each on 4 vCPUs (AMD EPYC).", "r²SCAN relaxation, 128 runs (164 atoms): 103 to 547 s each on 16 vCPUs (AMD EPYC, Intel Xeon).", "HSE06 single point, 4 runs (164 atoms): 415 to 1,285 s each on 16 vCPUs (AMD EPYC, Intel Xeon)."]}